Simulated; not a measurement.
{"formula": "NaCaB5O6(OH)6·5H2O", "space_group": "P-1", "property": "the elastic constants, and the bulk, shear and Young's moduli", "method": {"name": "small strains, starting from the crystal as relaxed in r²SCAN", "program": "our DFT code", "run_in": "r²SCAN", "as_run": ["Our DFT code strained the relaxed crystal, in r²SCAN."], "in_general": "The cell is strained slightly along each independent direction, its atoms are relaxed, and the elastic constants are read from the stresses, in the ground state's own method and magnetic order. The moduli are Hill's means for a dense polycrystal at 0 K. They say how a perfect crystal gives at first, and nothing of when it yields or breaks. Our DFT code, VASP or ABINIT gives the forces and stresses, and our own scripts fit the constants to them. Outside our DFT code they also relax the atoms, and they correct VASP's stress for its cutoff."}, "notes": ["Our DFT code strained the relaxed crystal, in r²SCAN."], "structure": {"cell": {"a": 6.611, "b": 8.747, "c": 12.76, "alpha": 105.25, "beta": 90.35, "gamma": 108.92}, "sites": [["Na", "2i", 0.2456, 0.4741, 0.001], ["Ca", "2i", 0.3033, 0.1417, 0.5263], ["H", "2i", 0.0294, 0.7871, 0.5524], ["H", "2i", 0.0918, 0.5805, 0.8416], ["H", "2i", 0.0688, 0.0819, 0.7091], ["H", "2i", 0.0983, 0.0994, 0.9191], ["H", "2i", 0.1254, 0.1457, 0.1102], ["H", "2i", 0.1158, 0.3969, 0.3234], ["H", "2i", 0.1324, 0.8212, 0.8166], ["H", "2i", 0.1876, 0.4324, 0.6316], ["H", "2i", 0.2977, 0.0733, 0.7298], ["H", "2i", 0.336, 0.1884, 0.9722], ["H", "2i", 0.2874, 0.5794, 0.478], ["H", "2i", 0.3232, 0.8022, 0.0904], ["H", "2i", 0.3281, 0.7957, 0.9643], ["H", "2i", 0.4327, 0.5337, 0.643], ["H", "2i", 0.3959, 0.3617, 0.803], ["H", "2i", 0.494, 0.4452, 0.179], ["B", "2i", 0.1012, 0.6513, 0.2277], ["B", "2i", 0.2183, 0.7646, 0.4267], ["B", "2i", 0.2128, 0.1894, 0.2751], ["B", "2i", 0.3323, 0.9498, 0.2993], ["B", "2i", 0.427, 0.8236, 0.7705], ["O", "2i", 0.0028, 0.481, 0.8627], ["O", "2i", 0.0613, 0.1128, 0.1734], ["O", "2i", 0.0729, 0.8409, 0.494], ["O", "2i", 0.0906, 0.6274, 0.3295], ["O", "2i", 0.1517, 0.3171, 0.3532], ["O", "2i", 0.1882, 0.1888, 0.9808], ["O", "2i", 0.2095, 0.8006, 0.2091], ["O", "2i", 0.2105, 0.0643, 0.3312], ["O", "2i", 0.2222, 0.1452, 0.7118], ["O", "2i", 0.2404, 0.7616, 0.8168], ["O", "2i", 0.3228, 0.4298, 0.6024], ["O", "2i", 0.3347, 0.7001, 0.492], ["O", "2i", 0.3794, 0.8984, 0.3935], ["O", "2i", 0.3909, 0.7698, 0.0234], ["O", "2i", 0.4324, 0.2634, 0.241], ["O", "2i", 0.4651, 0.9685, 0.7421], ["O", "2i", 0.483, 0.4654, 0.8566]], "relaxed_in": "r²SCAN", "starting_structure": "a measured one from the Crystallography Open Database"}, "values": {"bulk_modulus_in_GPa": 39, "shear_modulus_in_GPa": 19, "Young's_modulus_in_GPa": 48}, "notes_on_the_results": {"notes": ["Elastic constants in GPa (atoms relaxed under strains of about 1%, x along a and y in the plane of a and b): C₁₁ = 81.8, C₁₂ = 18.8, C₁₃ = 20.2, C₂₂ = 83.0, C₂₃ = 24.9, C₃₃ = 66.5, C₄₄ = 18.2, C₅₅ = 14.3, C₆₆ = 13.1, C₁₄ = 1.5, C₁₅ = 0.3, C₁₆ = 2.6, C₂₄ = −5.2, C₂₅ = 1.3, C₂₆ = 5.8, C₃₄ = 0.0, C₃₅ = 0.0, C₃₆ = 4.0, C₄₅ = 3.7, C₄₆ = 1.6, C₅₆ = −0.7.", "A polycrystal, by Hill's mean: bulk modulus 39.0 GPa, shear modulus 18.7 GPa, Young's modulus 48.4 GPa, Poisson's ratio 0.29."]}, "run_times": {"this_calculation": ["Our DFT code, r²SCAN relaxation in a fixed cell for the elastic constants, 13 runs (80 atoms, 30 k-points): from 28 s (1 step) to 2.4 min (7 steps) on 16 vCPUs, summing to 18 min."]}}